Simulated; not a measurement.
{"what": "The passage of one Al atom through monolayer 1H-WSe₂ with two Se vacancies, one in each face and as close as they can be.", "series": ["Metals through monolayer 1H-WSe₂ with two Se vacancies, one in each face and as close as they can be (the metal changes)", "Al through openings in monolayer 1H-WSe₂ (the opening changes)", "Al through sheets with two chalcogen vacancies, one in each face and as close as they can be (the sheet changes)"], "method": "Plane-wave PAW DFT in our DFT code, with a smooth cutoff about 450 eV, Gaussian smearing of 0.01 eV, a dipole correction and a search for lower electronic states at each minimum and top. Structures, and every value that names no other method, are from r²SCAN+rVV10 on Γ alone, at its own lattice constant. The values of HSE06+rVV10, rev-vdW-DF2, RPBE are single points at those structures, and not their own minima or saddles. HSE06's rVV10 has our DFT code's own fitted damping. RPBE has no dispersion. Each value under energies includes the change that r²SCAN+rVV10 gave on a Γ-centred 3×3 k-mesh. The periodic cell is neutral, with one guest, and the sheet free-standing, with no substrate, metal film or field. Energies are static, with no zero-point or thermal terms, and with collinear spin and no spin–orbit coupling.", "search": "The learned potential PET-MAD-S 1.6 proposed the structures: it dropped the atom on up to ten spots of each face (or of one, where they're alike) and put it at 16 random places in the sheet, all within 2.5 Å of the defect's middle, and relaxed 14 ways through, of which 2 had their minima relaxed in DFT. The minima and tops given here were then relaxed in r²SCAN+rVV10, with every atom free and the cell fixed, the tops by a climbing elastic band. The atom was also dropped into the widest channel in r²SCAN+rVV10 itself. The path is the lowest over all those hops, which may be joined through copies by symmetry. Hops that looked far lower than the highest weren't climbed. No path was tried on which the atom stays behind in place of one of the sheet's, so a lower route may exist. The landings and the path were chosen on the coarser k-mesh. In choosing the deepest minimum, one more within 0.15 eV of the lowest was also compared on the finer one.", "lab_check": "The barriers are unchecked, as we found no measured one for a metal's passage through a known opening. Against related measurements, mostly on supported sheets or bulk crystals, r²SCAN+rVV10 missed two of our marks. Taking a top under the free atom's energy plus 0.3 eV as passable, it gave 4 of 5 reported outcomes (3 of them inferred with DFT's help), but not the only one that was blocked, Au at bilayer silica. For K on graphene it gave a binding 46% (0.46 eV) stronger, and a height just over 7% lower, than those on graphite, against marks of 25% and 7%. It met our marks on 6 bond lengths in graphene's holes (1.2% off on average; 4 are EXAFS fits of N-doped carbon powders) and on adatoms' sites and magnetism (5 of 6 right, but not Co's site).", "known_errors": "The search can miss a lower path or minimum. A second one, with other random starts and twice the effort, moved 5 of 58 random cases' barriers by over 0.1 eV: one down by 0.4 eV (53%), and four up by 8 to 14%. Another learned potential led DFT to a barrier over 0.1 eV lower in 2 of 27 (by 4 to 5%), and to such a deeper minimum in 1 of 28 (by 7% of its binding). Cells about twice as large moved 10 barriers by 0.05 eV on average (1.5% of their mean, but 45% of the smallest), and their binding energies by up to 7%, though the cases that depend most on the k-mesh weren't among them. In 4 cases VASP, on the same structures, differed by up to 0.02 eV in the barrier (at most 8%) and up to 0.13 eV in the binding energy (29% of that one).", "definitions": "A minimum counts if the guest has pulled none of the sheet's atoms from its place and lies within 3.3 Å of the defect's axis, or else only where no other was found. A landing is the lowest such one that an atom dropped from that side relaxed into, which can lie within the sheet, or at which the proposed paths stopped at over 2.2 Å from the middle on that side, if the way from there has the same top. A barrier is the path's top over that landing, so it leaves out the energy to get away again afterwards. The binding energy is the free atom's and the empty sheet's, less that of the deepest minimum that counts, which needn't lie on the path. A height is over the sheet's middle plane, as that lies about the atom. The solid metal is fcc Al.", "empty_sheet": {"cell": "W27Se52", "unstrained_lattice_constant_A": 3.299, "faces_are_alike": true, "widest_straight_channel_radius_to_the_nuclei_A": 1.79, "cell_moment_muB": {"r²SCAN+rVV10": 0.0, "HSE06+rVV10": 0.0, "rev-vdW-DF2": 0.0, "RPBE": 0.0}, "highest_filled_and_lowest_empty_level_from_the_upper_vacuum_eV": {"r²SCAN+rVV10": [-5.39, -4.09], "HSE06+rVV10": [-5.62, -3.93]}, "about": "This is the lowest form that was found from starts near the plain cut. One whose atoms have hopped to other sites could be lower.", "largest_move_as_the_opening_relaxed_A": 0.29}, "free_atom_moment_muB": {"r²SCAN+rVV10": 1.0, "HSE06+rVV10": 1.0, "rev-vdW-DF2": 1.0, "RPBE": 1.0}, "outcome": "In r²SCAN+rVV10 the cell's moment is 3 μB at the upper landing and 1 at the top, so the barrier assumes that the spin changes freely on the way.", "energies": {"barrier_from_above_eV": {"r²SCAN+rVV10": 1.93, "HSE06+rVV10": 1.87, "rev-vdW-DF2": 1.84, "RPBE": 1.99}, "binding_energy_eV": {"r²SCAN+rVV10": 2.29, "HSE06+rVV10": 2.49, "rev-vdW-DF2": 1.89, "RPBE": 1.47}, "top_over_the_free_atom_eV": {"r²SCAN+rVV10": -0.36, "HSE06+rVV10": -0.62, "rev-vdW-DF2": -0.06, "RPBE": 0.53}, "deepest_minimum_over_the_solid_metal_eV": {"r²SCAN+rVV10": 1.44}, "top_over_the_solid_metal_eV": {"r²SCAN+rVV10": 3.38}, "deepest_minimum_over_an_adatom_on_the_perfect_sheet_eV": {"r²SCAN+rVV10": -1.34, "HSE06+rVV10": -1.45, "rev-vdW-DF2": -1.0, "RPBE": -1.09}, "top_over_an_adatom_on_the_perfect_sheet_eV": {"r²SCAN+rVV10": 0.59, "HSE06+rVV10": 0.42, "rev-vdW-DF2": 0.83, "RPBE": 0.91}}, "agreement": {"barrier_from_above": "The 4 functionals span 0.15 eV (8% of r²SCAN+rVV10's value), and agree on the sign.", "binding_energy": "The 4 functionals span 1.02 eV (45% of r²SCAN+rVV10's value), and agree on the sign.", "top_over_the_free_atom": "The 4 functionals span 1.15 eV (319% of r²SCAN+rVV10's value), and differ in sign."}, "rates": {"about": "log₁₀ of the passages a second of an atom at the upper landing, by Arrhenius's law with an assumed, and not calculated, attempt frequency of 10¹³ per second. It leaves out getting away on the far side, and the atom's leaving by easier ways.", "at_100_C": {"r²SCAN+rVV10": -13.1, "HSE06+rVV10": -12.3, "rev-vdW-DF2": -11.9, "RPBE": -13.9, "spread_in_decades": 2.0}, "at_400_C": {"r²SCAN+rVV10": -1.4, "HSE06+rVV10": -1.0, "rev-vdW-DF2": -0.8, "RPBE": -1.9, "spread_in_decades": 1.1}}, "landing_from_above": {"height_A": 2.08, "nearest_neighbours_A": {"W": [2.68, 2.68, 2.68]}, "guest_hirshfeld_moment_muB": 0.91, "guest_bader_charge_e": 0.97, "largest_move_of_a_sheet_atom_A": 0.1, "cell_moment_muB": {"r²SCAN+rVV10": 3.0, "HSE06+rVV10": 3.0, "rev-vdW-DF2": 3.0, "RPBE": 3.0}, "highest_filled_and_lowest_empty_level_from_the_upper_vacuum_eV": {"r²SCAN+rVV10": [-4.96, -4.29], "HSE06+rVV10": [-5.23, -4.15]}}, "top_of_the_path": {"height_A": 1.13, "nearest_neighbours_A": {"W": [2.44, 2.55, 2.55]}, "guest_hirshfeld_moment_muB": 0.09, "guest_bader_charge_e": 1.46, "sheet_bonds_opened": ["W–W from 2.80 to 4.25 Å", "W–W from 2.81 to 4.26 Å"], "largest_move_of_a_sheet_atom_A": 1.22, "cell_moment_muB": {"r²SCAN+rVV10": 1.0, "HSE06+rVV10": 1.0, "rev-vdW-DF2": 1.0, "RPBE": 1.0}, "highest_filled_and_lowest_empty_level_from_the_upper_vacuum_eV": {"r²SCAN+rVV10": [-4.81, -4.34], "HSE06+rVV10": [-5.06, -4.22]}, "energy_of_bending_the_sheet_alone_eV": 4.02}, "path": {"about": "From above to below, in r²SCAN+rVV10, without the finer mesh. Energies count from the landing from above, and the images' include the smearing's entropy.", "steps": [{"minimum_eV": 0.0, "height_A": 2.08, "nearest_neighbours_A": {"W": [2.68, 2.68, 2.68]}}, {"hop": "climbed", "top_eV": 1.86, "images_height_A": [2.08, 1.66, 1.13, 0.63, -0.14, -0.78, -1.3, -1.87, -2.08], "images_eV": [0.0, 0.54, 1.86, 1.39, 1.11, 1.58, 1.23, 0.28, 0.0], "images_cell_moment_muB": [3.0, 1.0, 1.0, 1.0, 1.0, 1.0, 1.0, 1.0, 3.0], "its_dips_relaxed": [{"minimum_eV": 1.1, "height_A": 0.0, "nearest_neighbours_A": {"W": [2.46, 2.5, 2.6]}}]}, {"minimum_eV": 0.0, "height_A": -2.08, "nearest_neighbours_A": {"W": [2.68, 2.68, 2.68]}}], "crosses_this_far_from_the_axis_A": 1.0}, "structures": {"about": "Cartesian positions in Å, from r²SCAN+rVV10, of the guest and of 24 of the sheet's atoms about its way.", "cell": [[14.846, 8.572, 0.0], [-14.846, 8.572, 0.0], [0.0, 0.0, 17.0]], "empty": ["W 3.25 -1.87 0.00", "W 1.40 0.81 0.00", "Se 3.16 0.02 1.65", "Se 3.16 0.02 -1.65", "W 4.89 0.95 0.00", "W -1.40 0.81 0.00", "W -3.27 3.76 0.00", "Se -1.59 2.73 1.65", "Se -1.59 2.73 -1.65", "W 0.00 3.75 0.00", "Se 1.59 2.73 1.65", "Se 1.59 2.73 -1.65", "W 3.27 3.76 0.00", "W -1.62 -4.71 0.00", "W -3.25 -1.87 0.00", "Se -1.56 -2.74 1.65", "Se -1.56 -2.74 -1.65", "W 1.62 -4.71 0.00", "W 0.00 -1.62 0.00", "Se 1.56 -2.74 1.65", "Se 1.56 -2.74 -1.65", "W -4.89 0.95 0.00", "Se -3.16 0.02 1.65", "Se -3.16 0.02 -1.65"], "landing_from_above": ["Al 0.00 0.00 2.10", "W 3.26 -1.88 0.02", "W 1.48 0.86 0.04", "Se 3.22 0.01 1.68", "Se 3.19 0.00 -1.65", "W 4.91 0.95 0.00", "W -1.48 0.86 0.04", "W -3.28 3.78 0.00", "Se -1.62 2.78 1.68", "Se -1.60 2.76 -1.65", "W 0.00 3.76 0.02", "Se 1.62 2.78 1.68", "Se 1.60 2.76 -1.65", "W 3.28 3.78 0.00", "W -1.63 -4.73 0.00", "W -3.26 -1.88 0.02", "Se -1.60 -2.80 1.68", "Se -1.59 -2.76 -1.65", "W 1.63 -4.73 0.00", "W 0.00 -1.71 0.04", "Se 1.60 -2.80 1.68", "Se 1.59 -2.76 -1.65", "W -4.91 0.95 0.00", "Se -3.22 0.01 1.68", "Se -3.19 0.00 -1.65"], "top_of_the_path": ["Al -0.56 0.32 1.19", "W 3.37 -1.95 0.04", "W 1.72 0.63 0.09", "Se 3.38 -0.08 1.75", "Se 3.30 -0.08 -1.68", "W 4.96 0.90 0.00", "W -2.46 1.42 0.12", "W -3.21 4.03 -0.01", "Se -1.64 3.11 1.82", "Se -1.65 2.93 -1.71", "W -0.02 3.80 0.03", "Se 1.60 2.69 1.67", "Se 1.56 2.61 -1.57", "W 3.25 3.72 0.00", "W -1.59 -4.67 0.00", "W -3.30 -1.88 0.03", "Se -1.53 -2.73 1.67", "Se -1.48 -2.65 -1.57", "W 1.70 -4.75 0.00", "W 0.32 -1.81 0.09", "Se 1.76 -2.89 1.75", "Se 1.72 -2.81 -1.68", "W -5.10 0.77 -0.01", "Se -3.51 -0.13 1.82", "Se -3.37 -0.04 -1.71"]}, "run_times": ["relaxation with r²SCAN+rVV10 in our DFT code (3 atoms): 8 s on 8 vCPUs (AMD EPYC).", "starting structures, relaxed by the learned potential PET-MAD-S 1.6 (79 atoms): 44 s on 4 vCPUs (AMD EPYC).", "r²SCAN+rVV10 relaxations in our DFT code, with searches for lower electronic states, 19 runs (79 to 80 atoms): 139 to 480 s each on 16 vCPUs (AMD EPYC).", "a search for resting places and paths, by the learned potential PET-MAD-S 1.6 (80 atoms): 1,227 s on 8 vCPUs (AMD EPYC).", "r²SCAN+rVV10 climbing elastic band in our DFT code, with a search for lower electronic states at its top, 2 runs (80 atoms): 1,732 to 2,833 s each on 16 vCPUs (AMD EPYC).", "single points in our DFT code, with searches for lower electronic states, by r²SCAN+rVV10, rev-vdW-DF2, RPBE, 5 runs (1 to 80 atoms): 148 to 1,306 s each on 16 vCPUs (AMD EPYC).", "HSE06+rVV10 single point in our DFT code, started from r²SCAN+rVV10's, with searches for lower electronic states (80 atoms): 52 s on one H100.", "HSE06+rVV10 single point in our DFT code, started from r²SCAN+rVV10's, with searches for lower electronic states, 3 runs (1 to 80 atoms): 21 to 56 s each on one H200.", "single points in our DFT code, with searches for lower electronic states, by r²SCAN+rVV10 (79 atoms): 668 s on 16 vCPUs (AMD EPYC).", "r²SCAN+rVV10 relaxation of the solid metal in our DFT code (1 atoms): 6 s on 8 vCPUs (AMD EPYC)."]}